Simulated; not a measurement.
{"formula": "FeSbS", "space_group": "P2_1/c", "property": "point defect", "of": {"defect": "S vacancy"}, "method": {"name": "HSE06 supercell at one k-point, with the atoms held where r²SCAN left them after a search in PBEsol, and corrected for its size", "program": "VASP 6.6.1, with our DFT code for the band gap and the permittivities, and pydefect 0.10.1 for the correction", "known_error": "Seven anion vacancies' levels were 0.5 eV from measured ones on average."}, "notes": ["Charges from +2 to −4 were calculated, in a supercell of 72 atoms whose images lie 11.2 Å apart. There, at one mean-value k-point, away from Γ, VASP relaxed 20 defect structures with PBEsol, and then, with r²SCAN, the best at each charge that the defect held. A relaxation stops, often at its first step in the second functional, once it is predicted to gain under 4 meV more in the first or 8 meV in the second, and that gain is counted. One that runs out of steps may have up to 50 meV left. The size correction (after Kumagai and Oba) uses a static permittivity of 33 to 35 by axis.", "VASP then ran HSE06 on six of the defect's structures and on the perfect cell, with the atoms held. Those are the states that were stable in r²SCAN or might become so, and the hybrid hasn't tested any other charge. The valence-band top is the perfect cell's highest level, moved by r²SCAN's step from its k-point to the true top, and the gap of 1.3 eV is HSE06's by our DFT code. These values leave out spin–orbit coupling, which hardly changes the ground state's gap."], "caution": "Some of these results are doubtful; see the notes after them.", "structure": {"cell": {"a": 6.018, "b": 5.908, "c": 5.996, "beta": 112.19}, "sites": [["Fe", "4e", 0.1986, 0.0169, 0.1972], ["Sb", "4e", 0.3527, 0.6319, 0.1305], ["S", "4e", 0.1415, 0.137, 0.8288]], "relaxed_in": "r²SCAN", "starting_structure": "a measured one from the Crystallography Open Database"}, "values": {"stable_charges": null, "transition_levels": null}, "ground_state": {"method": "r²SCAN", "program": "our DFT code", "energy_above_hull_meV_per_atom": 114, "magnetic_order": "none"}, "notes_on_the_results": {"notes": ["Its levels in HSE06 aren't settled, since not every run finished soundly.", "Counting from the valence-band top, the study from r²SCAN's energies, in the same gap, has (+1/0) at 0.63 eV; (0/−1) at 0.75 eV; (−1/−2) at 1.14 eV.", "These further numbers aren't settled. By HSE06's own states, at +1, 0, −1, −2 and −4, (+1/−1) lies 0.52 eV below the conduction-band bottom, and (−1/−2) lies 0.31 eV below the conduction-band bottom.", "The remaining notes are on the crystal's structure and ground state.", "Without spin–orbit coupling, a narrow gap in r²SCAN of a compound of Sb, Te, Hg or Tl can be too wide as well as too narrow."]}, "run_times": {"this_property": ["Our DFT code, r²SCAN single point (12 atoms, 48 k-points): 9 s on 4 vCPUs (AMD EPYC).", "Our DFT code, HSE06 single point with band energies (12 atoms, 80 k-points, bands at 4 k-points): 2.6 min on 16 vCPUs (AMD EPYC).", "Our DFT code, HSE06 single point (12 atoms, 80 k-points): 82 s on 16 vCPUs (AMD EPYC).", "Our DFT code, r²SCAN single point with band energies (12 atoms, 96 k-points, bands at 4 k-points): 12 s on 4 vCPUs (AMD EPYC).", "Our DFT code, r²SCAN DFPT Γ-point phonons, permittivity and Born charges with their ground state (12 atoms, 120 k-points, further k-points of its own for the field's response): 58 s on 16 vCPUs (AMD EPYC).", "pydefect, finite-size charge corrections, 28 runs: 2 to 4 s each on 4 vCPUs, summing to 64 s.", "Its runs, timed or not, include those on the perfect crystal, and the semilocal search for the defect's structures."]}}